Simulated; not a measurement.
{"formula": "FeNbO4", "space_group": "I-4m2", "property": "band gap", "method": {"name": "HSE06, without phonons or spin–orbit coupling", "program": "dft", "known_error": "In our tests on 44 magnetic insulators of 3d metals, HSE06 missed the measured gap, mostly an edge of absorption, by 0.7 eV on average, and was usually too wide."}, "notes": ["Whether the gap is direct is judged in the zone of the magnetic cell, which is twice as large as the crystal's primitive cell and folds its bands.", "Excitations within a partly filled d shell can absorb light far below this gap.", "The remaining notes are on the crystal's structure and ground state.", "r²SCAN+U can choose the wrong magnetic order, or give one to a crystal that really has none."], "caution": "The crystal's structure or ground state is in some doubt; see the notes after the results.", "values": {"band_gap_eV": 2.83, "gap_type": "direct", "least_direct_gap_eV": 2.83, "sizes_of_the_largest_moments_within_atomic_spheres_μB": {"Fe": 4.0}}, "measured": ["Measured on NbFeO4 (alloy, Pbcn): band gap 2.08 eV (photoelectrochemical spectral response).", "Measured on FeNbO4 (phase not stated): band gap 2.05 eV (indirect, photoelectrolysis quantum efficiency).", "Measured on FeNbO4 (phase not stated): optical gap 2.05 eV (indirect, photoelectrolysis quantum efficiency)."], "structure": {"cell": {"a": 3.867, "c": 9.918}, "sites": [["Fe", "2a", 0, 0, 0], ["Nb", "2c", 0, 0.5, 0.25], ["O", "4e", 0, 0, 0.2121], ["O", "4f", 0, 0.5, 0.0494]], "relaxed_in": "r²SCAN+U (U = 2.5 eV on Fe)", "starting_structure": "a calculated one from the Materials Project"}, "ground_state": {"method": "r²SCAN+U", "program": "dft", "energy_above_hull_meV_per_atom": 43, "band_gap_eV": 1.93, "magnetic_order": "antiferromagnetic"}, "notes_on_the_results": {"notes": ["The remaining notes are on the crystal's structure and ground state.", "The crystal lies 43 meV per atom above another structure of this formula, a measured one (COD 2002235) in space group P2/c."]}, "run_times": {"this_property": ["HSE06 single point with band energies (12 atoms, 60 k-points, bands at 3 k-points, spin-polarised): 21 s on 16 vCPUs (AMD EPYC)."]}}